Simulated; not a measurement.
{"formula": "BaSrZnN2", "space_group": "I4mm", "property": "shifts of the vibrations at Γ with pressure", "method": {"name": "harmonic modes at Γ, from force constants by perturbation theory in r²SCAN, in cells with 2% less and more volume, with the shape and atoms relaxed", "program": "The DFT code, with our own scripts for the modes and their slopes", "known_error": "In our tests on 14 insulators without moments, half of 62 measured slopes, all under 10 cm⁻¹ per GPa, were met within 0.4, and nine in ten within 1.1."}, "notes": ["A Grüneisen parameter is −d ln ν/d ln V, and a slope is that times the frequency over the bulk modulus, both at zero pressure and 0 K.", "In our tests, two codes' Grüneisen parameters differed by up to 0.15 for lines above 170 cm⁻¹, and mostly by up to 0.4 for those from 90 to 150, and none under 90 was compared. For a line near 90 cm⁻¹ that pressure softens fast, they were −5.9 and −4.4.", "Polar modes are taken at their transverse frequencies."], "values": {"highest_mode_slope_cm-1_per_GPa": 7.1, "highest_mode_gruneisen_parameter": 0.66, "least_gruneisen_parameter_of_modes_from_50_cm-1": -0.4, "modes": [{"frequency_cm-1": 91, "symmetry": "E", "allowed_in": "Raman and infrared", "gruneisen_parameter": 6.9, "slope_cm-1_per_GPa": 10.1, "kinetic_energy_and_motion": "N 35%, Sr 34%, Zn 30%"}, {"frequency_cm-1": 95, "symmetry": "E", "allowed_in": "Raman and infrared", "gruneisen_parameter": -0.4, "slope_cm-1_per_GPa": -0.6, "kinetic_energy_and_motion": "Ba 47%, Sr 38%"}, {"frequency_cm-1": 145, "symmetry": "A1", "allowed_in": "Raman and infrared", "gruneisen_parameter": 0.8, "slope_cm-1_per_GPa": 1.8, "kinetic_energy_and_motion": "Ba 51%, Sr 45%"}, {"frequency_cm-1": 150, "symmetry": "E", "allowed_in": "Raman and infrared", "gruneisen_parameter": 2.4, "slope_cm-1_per_GPa": 5.7, "kinetic_energy_and_motion": "N 65%, Zn 25%; turns ZnN₂ groups"}, {"frequency_cm-1": 177, "symmetry": "A1", "allowed_in": "Raman and infrared", "gruneisen_parameter": 0.08, "slope_cm-1_per_GPa": 0.2, "kinetic_energy_and_motion": "Zn 47%, Sr 28%, N 19%; shifts ZnN₂ groups"}, {"frequency_cm-1": 235, "symmetry": "E", "allowed_in": "Raman and infrared", "gruneisen_parameter": 0.8, "slope_cm-1_per_GPa": 3.0, "kinetic_energy_and_motion": "N 78%, Zn 21%; bends ZnN₂ groups"}, {"frequency_cm-1": 649, "symmetry": "A1", "allowed_in": "Raman and infrared", "gruneisen_parameter": 0.6, "slope_cm-1_per_GPa": 6.3, "kinetic_energy_and_motion": "N 84%, Zn 16%; stretches Zn–N"}, {"frequency_cm-1": 667, "symmetry": "A1", "allowed_in": "Raman and infrared", "gruneisen_parameter": 0.66, "slope_cm-1_per_GPa": 7.1, "kinetic_energy_and_motion": "N 87%; stretches Zn–N"}], "bulk_modulus_GPa": 62, "percent_change_of_axes_for_1_percent_of_volume": {"a": 0.41, "c": 0.19}}, "structure": {"cell": {"a": 4.03, "c": 12.841}, "sites": [["Ba", "2a", 0, 0, 0], ["Sr", "2a", 0, 0, 0.3144], ["Zn", "2a", 0, 0, 0.6547], ["N", "2a", 0, 0, 0.5131], ["N", "2a", 0, 0, 0.7963]], "relaxed_in": "r²SCAN", "starting_structure": "a calculated one from the Open Quantum Materials Database"}, "ground_state": {"method": "r²SCAN", "program": "dft", "energy_above_hull_meV_per_atom": 33, "magnetic_order": "none"}, "notes_on_the_results": {"notes": ["A separate calculation of its harmonic spectrum, by frozen waves, found no imaginary mode at its own wavevectors.", "The remaining notes are on the crystal's structure and ground state.", "At its size, the gap in r²SCAN is typically 20 to 40% too narrow, by our tests, and can be under half the real one."]}, "run_times": {"this_property": ["r²SCAN relaxation in a fixed cell, 5 runs (5 atoms, 400 k-points): from 13 s (2 steps) to 24 s (5 steps) on 4 vCPUs (AMD EPYC), summing to 92 s.", "r²SCAN DFPT Γ-point phonons with their ground state, 3 runs (5 atoms, 243 k-points): 8 to 14 s each on 16 vCPUs, summing to 31 s.", "Together these used 14 vCPU-minutes."]}}